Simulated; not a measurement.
{"formula": "CaV4O8", "space_group": "Cm", "property": "surface energy and work function", "of": {"face": "(0 0 1)", "terminations": ["half a plane of O, with V at 0.88 Å, O at 1.76 Å, O at 2.34 Å and O at 2.44 Å beneath it as cut", "half a plane of O, with O at 0.55 Å and Ca at 0.87 Å beneath it as cut"]}, "method": {"name": "r²SCAN on a slab", "program": "dft", "known_error": "In our r²SCAN tests on four faces of Fe and Ni, work functions were 0.25 to 1.0 eV too low, and Fe's mean surface energy matched measurement; other magnets' are untested."}, "notes": ["The slab was started in the crystal's magnetic order, and no other was tried at the face.", "The surface stress is rough: in our test on one face of a metal, it went from 0.8 to 1.9 N/m with the mesh and the thickness.", "The moments are sizes, for each element's outermost atoms, however deep those lie. Each is within a sphere whose radius is about 0.4 of its atom's shortest bond, so a change in that bond at the face changes the value by that alone.", "The cut leaves half of one plane on each side, and a face that ends in a whole plane can have very different values.", "The cut breaks 12.7 V–O (1.99 to 2.07 Å) and 5.1 Ca–O (2.53 Å) bonds per nm², for the two new faces together.", "The slab's two sides differ, so its energy and stress are their means, and any pair of numbers is in the order of the terminations.", "The slab's atoms weren't shaken in DFT, so any distortion that orders the orbitals at the face may have been missed. In our tests with a U on six faces whose ions have a choice of orbitals, shaking lowered two surface energies, by 12 and 23%.", "The slab is bare and stoichiometric. A learned potential (PET-OMat) chose its cut and starting positions, from which r²SCAN relaxed it, with its middle held. A reconstruction may have been missed, and no other thickness was tried.", "The remaining notes are on the crystal's structure and ground state.", "Without a U, r²SCAN can turn an insulating oxide or halide with moments into a metal.", "r²SCAN can give a metal moments that are too large, or that the real one lacks, and can choose the wrong order."], "caution": "Some of these results are doubtful; see the notes after them.", "values": {"mean_surface_energy_J_per_m2": 1.15, "work_function_eV": [4.75, 3.74], "mean_tensile_surface_stress_averaged_over_directions_N_per_m": 0.3, "outer_atoms_move_out_from_slab_middle_A": [{"O": 0.12}, {"O": -0.04}], "moment_within_spheres_of_topmost_atoms_μB": [{"V": 1.13}, {"V": 0.84}], "their_moment_within_spheres_in_the_crystal_μB": [{"V": 1.45}, {"V": 1.33}]}, "structure": {"cell": {"a": 12.927, "b": 3.037, "c": 9.463, "beta": 131.8}, "sites": [["Ca", "2a", 0, 0, 0], ["V", "2a", 0.105, 0, 0.7518], ["V", "2a", 0.2918, 0, 0.4044], ["V", "2a", 0.604, 0, 0.4292], ["V", "2a", 0.7874, 0, 0.0745], ["O", "2a", 0.2399, 0, 0.5442], ["O", "2a", 0.3128, 0, 0.9546], ["O", "2a", 0.2695, 0, 0.1913], ["O", "2a", 0.6149, 0, 0.6265], ["O", "2a", 0.5813, 0, 0.8765], ["O", "2a", 0.6385, 0, 0.2539], ["O", "2a", 0.908, 0, 0.531], ["O", "2a", 0.9825, 0, 0.2862]], "relaxed_in": "r²SCAN", "starting_structure": "a calculated one from the Materials Project", "slab": {"atoms": 52, "thickness_A": 14.1, "surface_cell": {"a": 6.07, "b": 6.64, "gamma": 103.2}}}, "ground_state": {"method": "r²SCAN", "program": "dft", "energy_above_hull_meV_per_atom": 83, "magnetic_order": "ferromagnetic", "kind_of_order_is_decided_in_this_method": false}, "notes_on_the_results": {"notes": ["Relaxing moves O atoms by up to 1.4 Å, so the values are of a face that has rearranged, and may no longer end as it was cut.", "In r²SCAN+U (U = 1 eV on V) the crystal has a gap of 0.37 eV. Here it's relaxed and cut without the U, which our slabs keep only for closed shells, or for magnets with a clear gap. The slab's d or f electrons may still have settled in other orbitals than the crystal's, which isn't checked directly.", "Another cut of this face gives 1.08 J/m², as the mean of its two sides.", "The remaining notes are on the crystal's structure and ground state.", "The crystal's relaxation moved far from the starting structure.", "The magnetic order is undecided, since the lowest states are too close to rank with confidence."]}, "run_times": {"this_property": ["The learned potential PET-OMat, first guess at the structure, which DFT may not use (13 atoms): 12 s on 4 vCPUs (AMD EPYC).", "The learned potential PET-OMat, screening and relaxations of candidate slabs, 3 runs (at most 96 atoms): from 2.3 min (1 face) to 6.3 min (13 faces) on 16 vCPUs (AMD EPYC), summing to 12 min.", "r²SCAN relaxation in a fixed cell, 4 runs (spin-polarised, cell with vacuum): from 2.4 min (26 atoms, 72 k-points, 7 steps) to 16 min (78 atoms, 24 k-points, 10 steps) on 16 vCPUs, summing to 32 min.", "r²SCAN single point, 8 runs (spin-polarised): from 1.8 min (13 atoms, 1,548 k-points) to 12 min (78 atoms, 54 k-points, cell with vacuum) on 16 vCPUs, summing to 39 min.", "Together these used 22 vCPU-hours.", "These runs were for 4 cuts of its faces together."]}}